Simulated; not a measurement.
{"formula": "Y4BiAs2Te", "space_group": "P2/m", "property": "plasma frequency and Fermi velocity", "method": {"name": "r²SCAN+rVV10", "program": "The DFT code and BoltzTraP2 26.3.1", "known_error": "In our tests on 28 metals, its plasma frequencies missed the measured ones by 13% in the median and were mostly too high, most of all in the magnets Fe and FeSn, at 1.7 and 2.6 times the measured."}, "notes": ["BoltzTraP2 interpolated the bands from 732 irreducible k-points. The sums over the Fermi surface are at 300 K, without spin–orbit coupling. The plasma frequency is Drude's, unscreened. All electrons are taken to have one mean free path λ, which isn't calculated. Correlations that make electrons heavier are left out."], "values": {"plasma_frequency_eV": 3.47, "rms_fermi_velocity_1e5_m_per_s": 6.99, "resistivity_times_mean_free_path_1e-16_ohm_m2": 28.8, "lowest_plasma_frequency_eV": 3.19, "highest_plasma_frequency_eV": 3.64, "resistivity_times_mean_free_path_along_best_axis_1e-16_ohm_m2": 27.0, "resistivity_times_mean_free_path_along_worst_axis_1e-16_ohm_m2": 32.3}, "structure": {"cell": {"a": 7.31, "b": 4.22, "c": 7.436, "beta": 109.11}, "sites": [["Y", "2m", 0.2388, 0, 0.7232], ["Y", "2n", 0.2564, 0.5, 0.2745], ["Bi", "1a", 0, 0, 0], ["As", "1f", 0, 0.5, 0.5], ["As", "1g", 0.5, 0, 0.5], ["Te", "1e", 0.5, 0.5, 0]], "relaxed_in": "r²SCAN+rVV10", "starting_structure": "a calculated one from the Alexandria database"}, "ground_state": {"method": "r²SCAN+rVV10", "program": "dft", "energy_above_hull_meV_per_atom": 15, "magnetic_order": "none"}, "notes_on_the_results": {"notes": ["The plasma frequency is 3.64 eV along b, 3.57 at 2° from a and 3.19 at 2° from the normal to the ab plane, with a root mean square of 3.47. On their own k-mesh, these sums have 0.26 states per eV and atom at the Fermi level.", "The resistivity times λ is 27.0 × 10⁻¹⁶ Ω m² along b, 27.7 at 8° from the normal to the bc plane and 32.3 at 8° from c, with a harmonic mean of 28.8."]}, "run_times": {"this_property": ["r²SCAN+rVV10 single point with band energies, 5 runs (8 atoms, 224 k-points): from 8 s (bands at 100 k-points) to 23 s (bands at 732 k-points) on 16 vCPUs (AMD EPYC), summing to 80 s.", "BoltzTraP2, band interpolation and Boltzmann transport, 3 runs (8 atoms, 3 bands): from 3 s (100 irreducible k-points) to 5 s (732 irreducible k-points) on 4 vCPUs (AMD EPYC), summing to 12 s.", "Together these used 22 vCPU-minutes."]}}